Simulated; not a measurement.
{"formula": "Y3Rh2Au", "space_group": "P4/mmm", "property": "plasma frequency and Fermi velocity", "method": {"name": "r²SCAN", "program": "The DFT code and BoltzTraP2 26.3.1", "known_error": "In our tests on 28 metals, its plasma frequencies missed the measured ones by 13% in the median and were mostly too high, most of all in the magnets Fe and FeSn, at 1.7 and 2.6 times the measured."}, "notes": ["BoltzTraP2 interpolated the bands from 1020 irreducible k-points. The sums over the Fermi surface are at 300 K, without spin–orbit coupling. The plasma frequency is Drude's, unscreened. All electrons are taken to have one mean free path λ, which isn't calculated. Correlations that make electrons heavier are left out."], "structure": {"cell": {"a": 3.441, "c": 10.641}, "sites": [["Y", "1a", 0, 0, 0], ["Y", "2g", 0, 0, 0.3202], ["Rh", "2h", 0.5, 0.5, 0.1623], ["Au", "1d", 0.5, 0.5, 0.5]], "relaxed_in": "r²SCAN", "starting_structure": "a calculated one from the Alexandria database"}, "values": {"plasma_frequency_eV": 5.16, "rms_fermi_velocity_1e5_m_per_s": 6.13, "resistivity_times_mean_free_path_1e-16_ohm_m2": 12.4, "lowest_plasma_frequency_eV": 5.05, "highest_plasma_frequency_eV": 5.38, "resistivity_times_mean_free_path_along_best_axis_1e-16_ohm_m2": 12.3, "resistivity_times_mean_free_path_along_worst_axis_1e-16_ohm_m2": 12.7}, "ground_state": {"method": "r²SCAN", "program": "dft", "energy_above_hull_meV_per_atom": 18, "magnetic_order": "none"}, "notes_on_the_results": {"notes": ["The plasma frequency is 5.05 eV in the ab plane and 5.38 along c, with a root mean square of 5.16. On their own k-mesh, these sums have 0.57 states per eV and atom at the Fermi level.", "The resistivity times λ is 12.3 × 10⁻¹⁶ Ω m² in the ab plane and 12.7 along c, with a harmonic mean of 12.4."]}, "run_times": {"this_property": ["r²SCAN single point with band energies, 2 runs (6 atoms, 384 k-points): 15 s (bands at 72 k-points) and 17 s (bands at 164 k-points) on 4 vCPUs (AMD EPYC).", "r²SCAN single point with band energies, 5 runs (6 atoms, 384 k-points): from 8 s (bands at 320 k-points) to 14 s (bands at 1,020 k-points) on 16 vCPUs (AMD EPYC), summing to 52 s.", "BoltzTraP2, band interpolation and Boltzmann transport, 4 runs (6 atoms): from 9 s (6 bands, 164 irreducible k-points) to 12 s (6 bands, 1,020 irreducible k-points) on 4 vCPUs (AMD EPYC), summing to 41 s.", "Together these used 19 vCPU-minutes."]}}